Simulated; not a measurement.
{"formula": "RaCaMgP2", "space_group": "Cmc2_1", "property": "spin–orbit splittings at the band edges", "method": {"name": "r²SCAN with spin–orbit coupling", "program": "dft", "known_error": "In our tests on 11 semiconductors with no atom heavier than tellurium, r²SCAN's split-off energies were typically 5% under the measured ones (in Carrier and Wei, arXiv:cond-mat/0403409), while its gaps are usually too narrow, and its spin splittings have had only one test against measurement (Sakano et al., arXiv:1205.3005)."}, "notes": ["The bands, and so the gap, were made self-consistent with spin–orbit coupling, with no atom moved.", "Coordinates of k are in the reciprocal axes of the conventional cell.", "The remaining notes are on the crystal's structure and ground state.", "Nearly all the compounds of Ra from which the hull is built are copies of like elements' compounds, so a missing competing phase is likelier than usual."], "caution": "The crystal's structure or ground state is in some doubt; see the notes after the results.", "structure": {"cell": {"a": 4.375, "b": 17.716, "c": 6.992}, "sites": [["Ra", "4a", 0, 0.1982, 0], ["Ca", "4a", 0, 0.0252, 0.2863], ["Mg", "4a", 0, 0.4096, 0.1201], ["P", "4a", 0, 0.1576, 0.5283], ["P", "4a", 0, 0.4485, 0.4936]], "relaxed_in": "r²SCAN+rVV10", "starting_structure": "a guess, made by putting other elements into another crystal's structure, with its cell estimated from like compounds, by learned potentials and a fit to DFT's volumes"}, "values": {"r²SCAN_gap_without_the_coupling_eV": 1.09, "r²SCAN_gap_with_the_coupling_eV": 1.09, "valence_top_at": "near k = (0.01, 0.05, 0)", "conduction_bottom_at": "near k = (0, 0.99, 0)", "valence_spin_splitting_meV": 8, "valence_spin_splitting_coefficient_α_eV_Å": 0.18, "conduction_spin_splitting_meV": 0, "conduction_spin_splitting_coefficient_α_eV_Å": "under 0.05"}, "ground_state": {"method": "r²SCAN+rVV10", "program": "dft", "energy_above_hull_meV_per_atom": 0, "magnetic_order": "none"}, "notes_on_the_results": {"notes": ["Without the coupling, neither edge is a threefold level that lies clear of the other bands, so no split-off energy is given.", "Spins at the valence edge: the band's two branches lie 7.7 meV apart. The edge lies 0.024 Å⁻¹ from Γ, where time reversal makes them meet, and 2.0 meV higher than the band there. Near Γ they part by 2αk, with a linear coefficient α of 0.18 eV Å along [0 1 0], 0.12 along [1 0 0], and next to nothing at right angles to both. The spins turn the opposite way to k as k goes round the point, in Dresselhaus's pattern. Their component along any one axis makes up at most 69% of their squared length, with each direction of k weighted by its splitting squared. Rashba's pattern makes up 4% of the spins' squared length, with the same weights.", "Spins at the conduction edge: the band's two branches lie within 1 meV of each other. Near the zone-boundary point k = (0, 1, 0) they have no splitting that is linear in k, or one with a coefficient under 0.05 eV Å. The fit gives about 0.032, which is too small to be resolved here.", "The remaining notes are on the crystal's structure and ground state.", "At its size, the gap in r²SCAN+rVV10 is typically 20 to 40% too narrow, by our tests, and can be under half the real one."]}, "run_times": {"this_property": ["r²SCAN single point, 2 runs (10 atoms): 18 s (36 k-points) and 48 s (162 k-points) on 4 vCPUs (Intel Xeon).", "r²SCAN single point with band energies, 2 runs (10 atoms, 36 k-points): 24 s (bands at 8 k-points) and 69 s (bands at 63 k-points) on 4 vCPUs (Intel Xeon).", "r²SCAN+SOC single point with band energies (10 atoms, 36 k-points, with a search for the band edges over many further k-points): 4.0 min on 16 vCPUs (Intel Xeon).", "Together these used 74 vCPU-minutes."]}}